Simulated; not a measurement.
{"formula": "Ba3Sn2MoO9", "space_group": "C2/m", "property": "Mössbauer parameters", "of": {"nucleus": "119Sn"}, "method": {"name": "r²SCAN", "program": "dft", "known_error": "In our tests its isomer shifts missed 27 measured ones by 0.12 mm/s on average, and its splittings were typically a quarter off, and too large for tin(II)."}, "notes": ["The parameters are for atoms at rest. Velocities are for the γ ray of 23.87 keV. They are calculated without the U, on the structure and in the magnetic order that r²SCAN+U gave. The splitting has the sign of eQVzz, for the excited level's tabulated quadrupole moment Q of −132 mb (Stone, IAEA, INDC(NDS)-0833, 2021).", "The hyperfine field rests on the calculated magnetic order, leaves out its orbital and dipolar parts, and isn't given as a value. At Sb in Pd₂MnSb it was 15% too large (Phys. Rev. C 13, OSTI 7362589).", "The isomer shift is against CaSnO₃ or SnO₂, from the density at the nucleus by a straight line that is fitted to the measured shifts of 27 sites. How well it ranks similar crystals hasn't been tested.", "Spin–orbit coupling is left out, which can move the gradients at and beside Sn. In our tests it moved some heavy elements' by next to nothing, and Bi's in Bi₂Se₃ by over half.", "The gradients are those of the magnetic state, whose order, uneven filling of the orbitals or slight distortion can give a site a gradient or an asymmetry that the structure's symmetry forbids.", "The remaining notes are on the crystal's structure and ground state.", "The gap in r²SCAN+U may be too narrow, but a U on Mo or W can also open a gap in a crystal that is really a metal.", "r²SCAN+U can choose the wrong magnetic order, or give one to a crystal that really has none.", "With a U, an order of the d orbitals can distort a crystal far more than it really does."], "caution": "The crystal's structure or ground state is in some doubt; see the notes after the results.", "structure": {"cell": {"a": 10.138, "b": 5.801, "c": 7.14, "beta": 90.74}, "sites": [["Ba", "2a", 0, 0, 0], ["Ba", "4i", 0.332, 0, 0.6652], ["Sn", "4i", 0.3338, 0, 0.1672], ["Mo", "2c", 0, 0, 0.5], ["O", "2b", 0, 0.5, 0], ["O", "4e", 0.25, 0.25, 0], ["O", "4i", 0.1718, 0, 0.3349], ["O", "8j", 0.0793, 0.2471, 0.6663]], "relaxed_in": "r²SCAN+U (U = 2.7 eV on Mo)", "starting_structure": "a calculated one from the Alexandria database"}, "values": {"sites": {"Sn": {"isomer_shift_mm_per_s": 0.03, "quadrupole_splitting_mm_per_s": 0.15, "Vzz_1e21_V_per_m2": -1.85, "asymmetry": 0.07, "Vzz_axis": "towards a neighbouring O", "contact_hyperfine_field_T": null}}}, "ground_state": {"method": "r²SCAN+U", "program": "dft", "energy_above_hull_meV_per_atom": 17, "magnetic_order": "antiferromagnetic"}, "notes_on_the_results": {"notes": ["At Sn the calculation gives a contact hyperfine field of size 1.9 T.", "By Löwdin's projections, Sn's valence shell holds 0.75 s and 1.51 p electrons, of which the p orbital along the axis of Vzz holds 0.51 electrons, and the two across it 0.50 each on average. These counts move charge from anions to cations, so they compare only between sites with like neighbours, and to about 0.03 electron. In our tests an imbalance of under 0.2 electron followed the gradient poorly. In a few test crystals an s electron was worth about +3.6 mm/s of shift, and a p electron −0.4.", "The remaining notes are on the crystal's structure and ground state.", "The crystal's relaxation began in space group P-3m1 with 15 atoms in the primitive cell, and didn't keep that symmetry.", "The electrons with a U may settle in several states, and this is the lowest that a search found in this cell."]}, "run_times": {"this_property": ["r²SCAN single point, 3 runs (30 atoms, spin-polarised): from 43 s (24 k-points) to 80 s (90 k-points) on 16 vCPUs (AMD EPYC), summing to 3.1 min.", "r²SCAN single point with electric field gradients (30 atoms, 90 k-points, spin-polarised): 68 s on 16 vCPUs (AMD EPYC).", "Together these used 68 vCPU-minutes."]}}